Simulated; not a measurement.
{"formula": "BeSO4", "space_group": "I-4", "property": "relaxed structure and ground state", "method": {"name": "LAK", "program": "VASP 6.6.1", "in_general": "The crystal is relaxed with density functional theory in VASP, a plane-wave PAW code, using LAK, a meta-GGA functional, with spin. DFT starts from a learned potential's guess (PET-MAD or PET-OMat) where that lies near the starting structure, and from the starting structure too where the guess goes far. A few collinear magnetic orders are tried wherever a moment survives, and the relaxation keeps the starting symmetry unless such an order lowers it. All this is at 0 K, for perfectly ordered crystals, without zero-point energy, spin–orbit coupling, a Hubbard U or long-range dispersion forces. VASP gives the energies, forces and stresses, and our own optimiser moves the atoms and the cell, with the stress corrected for the finite cutoff."}, "values": {"volume_Å3_per_atom": 11.48, "density_g_per_cm3": 2.53, "formation_energy_eV_per_atom": -1.977, "band_gap_eV": 7.75, "least_direct_gap_eV": 7.99, "magnetic_order": "none"}, "structure": {"cell": {"a": 4.465, "c": 6.914}, "sites": [["Be", "2a", 0, 0, 0], ["S", "2c", 0, 0.5, 0.25], ["O", "8g", 0.1416, 0.2671, 0.1301]], "relaxed_in": "LAK", "starting_structure": "a measured one from the Crystallography Open Database", "before_relaxation": {"space_group": "I-4", "cell": {"a": 4.49, "c": 6.9}, "sites": [["Be", "2a", 0, 0, 0], ["S", "2c", 0, 0.5, 0.25], ["O", "8g", 0.128, 0.266, 0.12]]}}, "measured": ["Measured at an unlisted temperature: a = 4.490 Å and c = 6.900 Å (Tschermaks Mineralogische und Petrographische Mitteilungen 5, 227, 1955; COD 1528540). The relaxed volume is 0.9% smaller. In the measured cell, the relaxed fractional coordinates put every atom within 0.10 Å of its measured place. One Be atom's 4 nearest O in the measured crystal lie at a mean of 1.56 Å, and in the relaxed one the same atoms lie at a mean of 1.62 Å. Either the calculation or the measurement may be at fault, since published coordinates are often much less sure than the cell."], "notes_on_the_results": {"notes": ["Relaxed BeSO₄: space group I-4, 6 atoms in the primitive cell, 11.48 Å³ per atom, 2.53 g/cm³", "Neighbours: Be has 4 O at 1.62 Å [BeO₄ tetrahedron]. S has 4 O at 1.47 Å. O has 1 S at 1.47 Å and 1 Be at 1.62 Å.", "Formation energy: −1.977 eV per atom, from hcp Be (space group P6_3/mmc), orthorhombic S₈ (space group Fddd) and O₂ molecules.", "Magnetism: no moments survive from a start with parallel spins.", "Band gap (LAK): 7.75 eV, indirect, from the zone-boundary point k = (0.5, 0, 0.5) to Γ. The least direct gap is 7.99 eV, at Γ. Here k is in the reciprocal axes of the conventional cell."]}, "run_times": {"this_calculation": ["VASP, LAK single point, 2 runs (6 atoms): 35 s (300 k-points) and 37 s (4×4×4 k-mesh, spin-polarised, light settings) on 4 vCPUs (AMD EPYC).", "The learned potential PET-OMat, finite-difference Hessian to precondition DFT's relaxation (6 atoms): 8 s on 4 vCPUs (AMD EPYC).", "VASP, LAK relaxation (6 atoms, 4×4×4 k-mesh, 3 steps): 66 s on 4 vCPUs (AMD EPYC).", "VASP, LAK single point with band energies (6 atoms, 5×5×5 k-mesh, bands at 169 k-points): 2.4 min on 4 vCPUs (AMD EPYC).", "Together these used 19 vCPU-minutes."]}}